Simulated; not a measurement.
{"formula": "YRuF6", "space_group": "C2/m", "property": "altermagnetism and spin splitting", "method": {"name": "r²SCAN", "program": "dft", "known_error": "Its classing of a given order agreed with a second analysis for all 137 antiferromagnets in our tests, so it is as sure as the calculated order and structure."}, "notes": ["These values belong to the calculated collinear order, which may well not be the real one, and another order would have others.", "In the calculated order, spins are opposed in half of the Ru–Ru pairs at 5.66 Å and in all at 5.70 Å. The real crystal's pattern can be another.", "The remaining notes are on the crystal's structure and ground state.", "r²SCAN can choose the wrong magnetic order, or give one to a crystal that really has none."], "caution": "The crystal's structure or ground state is in some doubt; see the notes after the results.", "values": {"is_altermagnet": false, "largest_spin_moment_within_a_sphere_μB": 0.64}, "structure": {"cell": {"a": 9.781, "b": 5.869, "c": 5.658, "beta": 124.69}, "sites": [["Y", "2a", 0, 0, 0], ["Ru", "2d", 0, 0.5, 0.5], ["F", "4i", 0.2587, 0, 0.1564], ["F", "8j", 0.0505, 0.2619, 0.314]], "relaxed_in": "r²SCAN", "starting_structure": "a calculated one from the Alexandria database"}, "ground_state": {"method": "r²SCAN", "program": "dft", "energy_above_hull_meV_per_atom": 84, "magnetic_order": "antiferromagnetic", "kind_of_order_is_decided_in_this_method": false}, "notes_on_the_results": {"notes": ["It isn't an altermagnet, since a translation takes one spin's atoms to the other's, which makes the two spins' bands the same at every k-point. None of the orders that were searched is one.", "The remaining notes are on the crystal's structure and ground state.", "The crystal's relaxation began in space group Fm-3m with 8 atoms in the primitive cell, and didn't keep that symmetry.", "The magnetic order is undecided, since the lowest states are too close to rank with confidence.", "The gap depends on the order: in r²SCAN and on the same k-points, another state, with a net moment of 1.0 μB per formula unit, has a gap that is 0.08 eV narrower.", "Without a U, the gap in r²SCAN of a compound with moments on an open d shell can be several times too narrow.", "The ground state leaves out spin–orbit coupling, which is strong on Ru, and can change or remove the moments, and with them the order and any gap."]}}